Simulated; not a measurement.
{"formula": "Ti3Nb2Mn", "space_group": "P2_1/m", "property": "magnetic ground state among collinear orders", "method": {"name": "r²SCAN", "program": "dft", "known_error": "On metals of V to Ni other than oxides and halides in our tests, it told rightly whether a magnet has a net moment or is an antiferromagnet in 82 of 96, made strong magnets' net moments 14% too large on average, and gave moments to 13 of 22 that have no magnetic order. Its competing phases and elements may have used any of our builds. Put on one zero, their energies agreed within 0.13 meV per atom in nine of ten, but about one magnetic run in fifty ended in another state."}, "notes": ["The moments are spins alone, and a site's is that within a sphere whose radius is about 0.4 of its atom's shortest bond.", "A label such as Ti1 counts that element's sites, in the structure's order.", "The polarisation is averaged over about 0.1 eV.", "Moments that are too large can reverse the polarisation's sign, as they do in iron.", "In our tests r²SCAN made most magnetic metals' net moments too large, a few by over half. A weak moment can be several times too large, and even a large one may not be real."], "caution": "Some of these results are doubtful; see the notes after them.", "values": {"magnetic_order": "ferrimagnetic", "kind_of_order_is_decided_in_this_method": true, "net_moment_μB_per_formula_unit": 0.35, "magnetisation_T": 0.04, "site_moments_μB": {"Ti1": 0.72, "Ti2": 0.94, "Ti3": 1.01, "Nb1": -0.17, "Nb2": 0.11, "Mn": -3.2}, "spin_polarisation_at_fermi_level_percent": 30, "list_of_orders": [{"order": "parallel spins on Mn with Ti1, Ti2 and Ti3 opposed", "energy_meV_per_magnetic_atom": 0}, {"order": "spins opposed in none of the Mn–Mn pairs at 3.22 Å, none at 4.48 Å and all at 7.34 Å", "energy_meV_per_magnetic_atom": 55}, {"order": "spins opposed in all of the Mn–Mn pairs at 3.22 Å, none at 4.48 Å and none at 7.34 Å", "energy_meV_per_magnetic_atom": 159}, {"order": "spins opposed in all of the Mn–Mn pairs at 3.22 Å, none at 4.48 Å and all at 7.34 Å", "energy_meV_per_magnetic_atom": 171}]}, "structure": {"cell": {"a": 5.555, "b": 4.557, "c": 7.989, "beta": 89.07}, "sites": [["Ti", "2e", 0.0005, 0.25, 0.2377], ["Ti", "2e", 0.3206, 0.25, 0.9221], ["Ti", "2e", 0.5002, 0.25, 0.2454], ["Nb", "2e", 0.1791, 0.25, 0.5826], ["Nb", "2e", 0.6784, 0.25, 0.5873], ["Mn", "2e", 0.8302, 0.25, 0.9227]], "relaxed_in": "r²SCAN", "starting_structure": "a calculated one from the Alexandria database"}, "ground_state": {"method": "r²SCAN", "program": "dft", "energy_above_hull_meV_per_atom": 28}, "notes_on_the_results": {"notes": ["By their coarse meshes of k-points, the list's energies can be several meV off.", "This is the lowest state found from 11 collinear starts. The list's distances and energies, per Mn, are from rougher runs with fewer k-points, on the structure relaxed from parallel spins. With the two compared states relaxed and with the full k-points, the best other state whose large spins aren't parallel lies 54 meV per Mn higher. The list leaves out further states, from +231 up."]}}